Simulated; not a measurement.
{"formula": "NiPt2Ag", "space_group": "P4/mmm", "property": "relaxed structure and formation energy", "method": {"name": "r²SCAN", "program": "our DFT code", "known_error": "On magnetic metals in our tests, it missed measured formation enthalpies by 0.08 eV per atom and volumes by 2% on average. Its competing phases and elements may have used any of our builds. Put on one zero, their energies agreed within 0.13 meV per atom in nine of ten, but about one magnetic run in fifty ended in another state."}, "notes": ["A learned potential took the relaxation's first steps, and DFT finished it. No distortion of lower symmetry was looked for, except any that an order of spins or orbitals brings, so the crystal may be unstable against one.", "The values with spin–orbit coupling rest on a further run, with no atom moved and the spins started along c. All the others leave it out. In our tests on six compounds, our DFT code and VASP differed by 0.01 eV per atom on average in the coupling's effect on the formation energy.", "The hull is built from a list of measured and predicted phases of these elements, in the same method. Most of those were relaxed by a learned potential and then loosely by DFT, which in a few left the potential's cell as it was.", "In our tests the cohesive energies of 22 transition metals missed by 0.4 eV per atom on average, and a compound carries its elements' errors in proportion.", "The states at the Fermi level are averaged over about 0.1 eV.", "The formation energy is relative to ferromagnetic fcc Ni, fcc Pt and fcc Ag.", "Our list of phases has no other structure of this formula, so none was compared.", "r²SCAN can give a metal moments that are too large, or that the real one lacks, and can choose the wrong order."], "structure": {"cell": {"a": 2.767, "c": 7.658}, "sites": [["Ni", "1a", 0, 0, 0], ["Pt", "2h", 0.5, 0.5, 0.2207], ["Ag", "1b", 0, 0, 0.5]], "relaxed_in": "r²SCAN", "before_relaxation": {"source": "a calculated one from the Alexandria database", "space_group": "P4/mmm", "cell": {"a": 2.771, "c": 7.852}, "sites": [["Ni", "1a", 0, 0, 0], ["Pt", "2h", 0.5, 0.5, 0.2215], ["Ag", "1b", 0, 0, 0.5]]}}, "values": {"formation_energy_eV_per_atom": -0.077, "energy_above_hull_meV_per_atom": 30, "cohesive_energy_eV_per_atom": 4.8, "band_gap_eV": 0.0, "states_at_fermi_level_per_eV_per_atom": 0.63, "unenhanced_sommerfeld_coefficient_mJ_per_K2_per_mol_of_atoms": 1.48, "density_g_per_cm3": 15.76, "volume_Å3_per_atom": 14.66, "magnetic_order": "ferromagnetic", "kind_of_order_is_decided_in_this_method": true, "net_moment_μB_per_formula_unit": 1.62, "formation_energy_with_spin_orbit_eV_per_atom": -0.06, "band_gap_with_spin_orbit_eV": 0.0, "states_at_fermi_level_with_spin_orbit_per_eV_per_atom": 0.67, "dimensions_of_bonding": 3, "is_polar": false, "nearest_neighbours_Å": {"Ni–Pt": 2.59, "Ag–Ag": 2.77}, "neighbours": {"Ni": "8 Pt at 2.59 Å and 4 Ni at 2.77 Å [cuboctahedron]", "Pt": "4 Ni at 2.59 Å, 4 Pt at 2.77 Å and 4 Ag at 2.90 Å [cuboctahedron]", "Ag": "4 Ag at 2.77 Å and 8 Pt at 2.90 Å [cuboctahedron]"}, "shortest_distances_of_other_pairs_Å": {"Ni–Ag": 3.83}, "lowest_mixture_of_other_formulas": [{"formula": "PtAg", "space_group": "R-3m", "share_of_atoms": 0.5, "formation_energy_eV_per_atom": -0.082, "structure_is_from": "the Materials Project"}, {"formula": "NiPt", "space_group": "P4/mmm", "share_of_atoms": 0.5, "formation_energy_eV_per_atom": -0.132, "structure_is_from": "the Materials Project"}], "energy_above_that_mixture_meV_per_atom": 30}, "run_times": {"relaxation_and_ground_state": ["The learned potential PET-OMat, first guess at the structure, which DFT may not use (4 atoms): 17 s on 4 vCPUs (Intel Xeon).", "Our DFT code, r²SCAN single point, 14 runs: from 7 s (4 atoms, 726 k-points, light settings) to 45 s (16 atoms, 196 k-points, spin-polarised, light settings) on 4 vCPUs (Intel Xeon), summing to 3.6 min.", "Our DFT code, r²SCAN single point, 5 runs (spin-polarised): from 23 s (8 atoms, 2,312 k-points) to 47 s (16 atoms, 1,156 k-points) on 16 vCPUs (Intel Xeon), summing to 2.5 min.", "Our DFT code, r²SCAN relaxation (4 atoms, 600 k-points, spin-polarised, 6 steps): 16 s on 4 vCPUs (Intel Xeon).", "Our DFT code, r²SCAN relaxation, 3 runs (spin-polarised, 4 steps): from 11 s (4 atoms, 3,468 k-points) to 40 s (8 atoms, 2,312 k-points) on 16 vCPUs (Intel Xeon), summing to 66 s.", "Our DFT code, r²SCAN single point with band energies (4 atoms, 4,624 k-points, bands at 333 k-points, spin-polarised): 14 s on 16 vCPUs (Intel Xeon).", "Our DFT code, r²SCAN single point with density of states (4 atoms, 2,250 k-points, spin-polarised): 50 s on 4 vCPUs (Intel Xeon).", "Our DFT code, r²SCAN+SOC single point with density of states (4 atoms, 2,250 k-points): 19 s on 16 vCPUs (Intel Xeon).", "Together these used 87 vCPU-minutes."]}}